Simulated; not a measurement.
{"series": "Exchange of X in RuX2 with H2, in the gas", "what_changes": "the ligand X", "about": "These values are gathered from the members' own records, and the series may have further members that aren't given here. A pair of members is compared in the methods that have both. The methods disagree on it if two put it in opposite orders, each by more than any stated margin, and it's otherwise too close to tell if one is within that margin. Signs are counted likewise. A percentage is null where the mean size is within the margin. Agreement between methods doesn't show that they're right.", "quantities": [{"quantity": "the reaction's enthalpy at 298 K, in kJ/mol", "methods_and_checks": ["Single points, in Gaussian bases, on PBE0-D3(BJ) structures, with shared vibrational and spin–orbit terms. CCSD(T) is in a triple-zeta basis, with MP2's correction to quadruple zeta. A member may never have been made. The check that follows covers only the members that are marked as within it. On 30 measured exchange enthalpies (nearly all the mean, per ligand, of replacing all of a centre's halides, methyls or hydrides with HF or water), ωB97M-V is off by a mean of 5 kJ/mol (11%), and passes the marks that were set beforehand."], "members": [{"member": "RuCp2 (X = Cp)", "ωB97M-V": 356.6, "PBE0-D3(BJ)": 357.8, "r²SCAN-D4": 358.8, "ωB97M(2)": 392.3, "CCSD(T)": 374.6}, {"member": "Ru(EtCp)2 (X = EtCp, ethylcyclopentadienyl)", "note": "The reaction energy by ωB97M(2) lies 35 kJ/mol outside the range of ωB97M-V, PBE0-D3(BJ) and r²SCAN-D4. Either side may be wrong, as where one determinant describes a species badly.", "ωB97M-V": 356.0, "PBE0-D3(BJ)": 354.1, "r²SCAN-D4": 353.2, "ωB97M(2)": 391.2, "CCSD(T)": 374.3}, {"member": "Ru(dmpd)2 (X = dmpd, 2,4-dimethylpentadienyl)", "note": "The reaction energy by ωB97M(2) lies 41 kJ/mol outside the range of ωB97M-V, PBE0-D3(BJ) and r²SCAN-D4. Either side may be wrong, as where one determinant describes a species badly.", "ωB97M-V": 222.3, "PBE0-D3(BJ)": 219.0, "r²SCAN-D4": 223.8, "ωB97M(2)": 264.6, "CCSD(T)": 246.2}], "agreement": {"margin": 4.0, "all methods": {"on_each_member's_sign": {"agree": 3, "disagree": 0}, "on_each_pair's_order": {"agree": 2, "disagree": 0, "too_close_to_tell": 1}}, "PBE0-D3(BJ) against ωB97M-V": {"on_each_member's_sign": {"agree": 3, "disagree": 0}, "on_each_pair's_order": {"agree": 2, "disagree": 0, "too_close_to_tell": 1}, "mean_difference": -1.33, "mean_absolute_difference_as_percent_of_the_mean_size": 0.7, "mean_absolute_difference_in_changes_between_members_as_percent_of_their_mean_size": 3.4}, "r²SCAN-D4 against ωB97M-V": {"on_each_member's_sign": {"agree": 3, "disagree": 0}, "on_each_pair's_order": {"agree": 2, "disagree": 0, "too_close_to_tell": 1}, "mean_difference": 0.3, "mean_absolute_difference_as_percent_of_the_mean_size": 0.7, "mean_absolute_difference_in_changes_between_members_as_percent_of_their_mean_size": 3.7}, "ωB97M(2) against ωB97M-V": {"on_each_member's_sign": {"agree": 3, "disagree": 0}, "on_each_pair's_order": {"agree": 2, "disagree": 0, "too_close_to_tell": 1}, "mean_difference": 37.7, "mean_absolute_difference_as_percent_of_the_mean_size": 12.1, "mean_absolute_difference_in_changes_between_members_as_percent_of_their_mean_size": 5.3}, "CCSD(T) against ωB97M-V": {"on_each_member's_sign": {"agree": 3, "disagree": 0}, "on_each_pair's_order": {"agree": 2, "disagree": 0, "too_close_to_tell": 1}, "mean_difference": 20.1, "mean_absolute_difference_as_percent_of_the_mean_size": 6.4, "mean_absolute_difference_in_changes_between_members_as_percent_of_their_mean_size": 4.4}}}, {"quantity": "the saddle point's enthalpy over the separate reactants at 298 K, in kJ/mol", "methods_and_checks": ["Single points, in Gaussian bases, on PBE0-D3(BJ) structures, with shared vibrational and spin–orbit terms. CCSD(T) is in a triple-zeta basis, with MP2's correction to quadruple zeta. A member may never have been made. The check that follows covers only the members that are marked as within it. A check on 9 measured activation energies (of β-hydride elimination from alkyls of B, Al and Ga, and of the decay of SiH4, Si2H6 and GeH4) missed its marks, as only 5 gave a saddle in PBE0. With ωB97M-V added for such saddles, 9 of the same cases give one, and ωB97M-V is off by a mean of 10 kJ/mol (6.3%), and most on Si2H6, whose saddle lies under its products. Its changes between like molecules are 83% off, and too few are clear for a verdict. Any complex of the two reactants isn't calculated here. Where a Lewis acid meets a base such as NH3 or H2O, the barrier from their complex can be higher by 100 kJ/mol or more."], "members": [{"member": "RuCp2 (X = Cp)", "note": "In enthalpy the saddle lies below the separate products, so parting those takes more than this barrier. Oxidative addition followed by reductive elimination, a common path on a centre with d electrons to spare, wasn't searched.", "ωB97M-V": 207.0, "PBE0-D3(BJ)": 193.4, "r²SCAN-D4": 182.2, "ωB97M(2)": 211.2, "CCSD(T)": 198.5}, {"member": "Ru(EtCp)2 (X = EtCp, ethylcyclopentadienyl)", "note": "In enthalpy the saddle lies below the separate products, so parting those takes more than this barrier. Oxidative addition followed by reductive elimination, a common path on a centre with d electrons to spare, wasn't searched. The reaction energy by ωB97M(2) lies 35 kJ/mol outside the range of ωB97M-V, PBE0-D3(BJ) and r²SCAN-D4. Either side may be wrong, as where one determinant describes a species badly.", "ωB97M-V": 288.4, "PBE0-D3(BJ)": 268.7, "r²SCAN-D4": 258.4, "ωB97M(2)": 296.3, "CCSD(T)": 291.3}, {"member": "Ru(dmpd)2 (X = dmpd, 2,4-dimethylpentadienyl)", "note": "In enthalpy the saddle lies below the separate products, so parting those takes more than this barrier. Oxidative addition followed by reductive elimination, a common path on a centre with d electrons to spare, wasn't searched. The reaction energy by ωB97M(2) lies 41 kJ/mol outside the range of ωB97M-V, PBE0-D3(BJ) and r²SCAN-D4. Either side may be wrong, as where one determinant describes a species badly.", "ωB97M-V": 106.4, "PBE0-D3(BJ)": 99.5, "r²SCAN-D4": 96.2, "ωB97M(2)": 118.7, "CCSD(T)": 108.7}], "agreement": {"margin": 4.0, "all methods": {"on_each_member's_sign": {"agree": 3, "disagree": 0}, "on_each_pair's_order": {"agree": 3, "disagree": 0}}, "PBE0-D3(BJ) against ωB97M-V": {"on_each_member's_sign": {"agree": 3, "disagree": 0}, "on_each_pair's_order": {"agree": 3, "disagree": 0}, "mean_difference": -13.4, "mean_absolute_difference_as_percent_of_the_mean_size": 6.7, "mean_absolute_difference_in_changes_between_members_as_percent_of_their_mean_size": 7.0}, "r²SCAN-D4 against ωB97M-V": {"on_each_member's_sign": {"agree": 3, "disagree": 0}, "on_each_pair's_order": {"agree": 3, "disagree": 0}, "mean_difference": -21.7, "mean_absolute_difference_as_percent_of_the_mean_size": 10.8, "mean_absolute_difference_in_changes_between_members_as_percent_of_their_mean_size": 10.9}, "ωB97M(2) against ωB97M-V": {"on_each_member's_sign": {"agree": 3, "disagree": 0}, "on_each_pair's_order": {"agree": 3, "disagree": 0}, "mean_difference": 8.13, "mean_absolute_difference_as_percent_of_the_mean_size": 4.1, "mean_absolute_difference_in_changes_between_members_as_percent_of_their_mean_size": 4.5}, "CCSD(T) against ωB97M-V": {"on_each_member's_sign": {"agree": 3, "disagree": 0}, "on_each_pair's_order": {"agree": 3, "disagree": 0}, "mean_difference": -1.1, "mean_absolute_difference_as_percent_of_the_mean_size": 2.3, "mean_absolute_difference_in_changes_between_members_as_percent_of_their_mean_size": 6.3}}}]}